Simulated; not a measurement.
{"property": "XPS core-level shifts at a defect", "host": "wurtzite GaN", "formula": "GaN", "space_group": "P6_3mc", "defect": "As on a site of N next to O on a site of N", "symbol": "As_N–O_N(+1)", "charge": 1, "series": ["Core-level shifts of As in wurtzite GaN", "Core-level shifts of O in wurtzite GaN", "Core-level shifts of the host's atoms around a guest on a site of N next to O on a site of N in wurtzite GaN"], "method": "Every value is calculated by DFT, and not measured, in the plane-wave PAW program VASP 6.6.1. The cell has 156 sites, on a lattice from r²SCAN in our DFT code, with one mean-value k-point, a cutoff of 410 eV, a finer grid for the density than usual and the PAW files As_GW, Ga_d_GW, N and O. The start is the lowest state of this charge in an earlier search of many sites, shapes and spins, in r²SCAN and HSE06. Its relaxation is in the meta-GGA r²SCAN, as a closed shell. That state's bonds, charges and core levels are used to choose at most three atoms, within 5.5 Å of the defect. On that structure, r²SCAN, the screened hybrid HSE06 and the GGA PBEsol give each one's binding energy as the difference of two total energies (ΔSCF), without and with a whole core hole. Its electron leaves the cell, the valence electrons relax, and the atoms and the other core electrons are held. The hole has no spin, and there is no spin–orbit coupling. Such an energy holds a constant of the PAW file, so only its shift is given, from a reference in the same supercell. Our own code aligns each cell with the perfect one by its far atoms' core levels, and takes out the potential of a charged defect's images, as Kumagai and Oba's point charges (Phys. Rev. B 89, 195205) in the crystal's calculated static permittivity. Bader charges are from critic2, with the smooth valence density summed in the whole density's basins, so they can differ from all-electron ones. The warm-ups start from neutral atoms' density, which in a charged cell draws a harmless warning from VASP's mixer (BRMIX).", "definitions": "A positive shift is to a higher binding energy. It's that between two peaks of one sample, with one Fermi level, in the limit of few defects. A defect that moves the Fermi level also moves all the peaks together, which isn't counted. A charged defect's own potential is counted, with no screening by free carriers or by a nearby defect of the other sign. The initial-state part is from the Kohn–Sham core level in the ground state, and the screening part is the rest, which is negative where the electrons screen the hole better than at the reference. The final state is the one that an SCF with a closed shell reached, and there are no satellites, widths or intensities. Few atoms lie beside a dilute defect, so a shift doesn't show that its peak could be seen. A small v is a vacancy.", "lab_check": "This method missed its lab check, whose mark was a mean miss of 25%. On 36 shifts of a host's atom with one or two known bonds changed, r²SCAN's mean miss was 0.63 eV, or 56% of the measured shifts' mean size (59% in HSE06 and 52% in PBEsol). Of the 34 that were measured at 0.3 eV or more, it gave 33 the right sign and 1 almost no shift, but it gave the smaller shift of Si–H in silicon the wrong sign. All are lines of O, C, Si, Ge or As, so no metal's line was checked, and none was measured at a lone defect in a bulk crystal. They are of the same bond at a surface, at an interface or in a film, where its strain, screening and charge differ. Our shift was too large in 13 of the 14 where our defect was charged (mostly O–H), and too small in 15 of the 22 where it was neutral. On 6 shifts between two forms of a guest, mostly in heavily doped or implanted samples, r²SCAN's mean miss was 2.55 eV (89%), with every sign right. Most of that miss is from two shifts in SiO₂ between forms of opposite charge, which it made about 2.5 times too large.", "known_error": "In our tests in r²SCAN, a cell about twice as large moved 35 shifts at 16 charged defects by a mean 0.02 eV (1.5% of their mean size) and at most 0.08, and 12 shifts at 6 neutral ones by a mean 0.04 eV (6%) and at most 0.15, at a deep defect in silicon. A cutoff of 600 eV with harder PAW files for the light elements moved 20 shifts by a mean 0.01 eV (0.7%). Like atoms' core levels in the perfect cells differ by up to 0.04 eV, and mostly by under 0.01, so a shift of under 0.1 eV means little. Searching 61 defects again, with three times the random moves, found a lower state at 7 of their 183 stable charges (4%).", "notes": ["This PAW file for As freezes the shallow 3d shell that holds the hole, which can put its shifts off, above all beside O or F. "], "lines": [{"line": "As 3d", "atom": "As1", "which": "the defect's own As", "neighbours_in_r²SCAN": "4 Ga at 2.25 to 2.27 Å", "Bader_charge_in_r²SCAN_e": -0.94, "against": "the line of As_Ga(+2) in the same crystal", "shift_eV": {"r²SCAN": -4.61, "HSE06": -4.68, "PBEsol": -4.25}, "agreement_between_methods": "The three methods agree on the sign. They span 0.43 eV, or 10% of their mean size.", "parts_in_r²SCAN_eV": {"initial_state": -4.68, "screening": 0.07}, "alignment_and_images_included_in_r²SCAN_eV": -0.29, "reference_sites_in_r²SCAN": [{"neighbours": "4 N at 1.83 to 1.84 Å", "Bader_charge_e": 2.1}]}, {"line": "O 1s", "atom": "O2", "which": "the defect's own O", "neighbours_in_r²SCAN": "4 Ga at 2.00 to 2.03 Å", "Bader_charge_in_r²SCAN_e": -1.32, "against": "the line of O_N(+1) in the same crystal", "shift_eV": {"r²SCAN": -0.08, "HSE06": -0.08, "PBEsol": -0.08}, "agreement_between_methods": "The three methods agree that it's within 0.1 eV of zero. They span 0.00 eV.", "parts_in_r²SCAN_eV": {"initial_state": -0.05, "screening": -0.03}, "alignment_and_images_included_in_r²SCAN_eV": 0.06, "reference_sites_in_r²SCAN": [{"neighbours": "4 Ga at 2.03 to 2.04 Å", "Bader_charge_e": -1.32}]}, {"line": "Ga 2p", "atom": "Ga4", "which": "the Ga whose bonds the defect changes most, or one of several such, which is on or near a site of its own, 2.0 Å from the nearest part of the defect", "neighbours_in_r²SCAN": "2 N at 1.91 Å, 1 O at 2.02 Å and 1 As at 2.25 Å", "Bader_charge_in_r²SCAN_e": 1.44, "against": "the line of Ga in the perfect crystal", "shift_eV": {"r²SCAN": 0.76, "HSE06": 0.78, "PBEsol": 0.71}, "agreement_between_methods": "The three methods agree on the sign. They span 0.07 eV, or 9% of their mean size.", "parts_in_r²SCAN_eV": {"initial_state": 0.93, "screening": -0.17}, "alignment_and_images_included_in_r²SCAN_eV": 0.39, "reference_sites_in_r²SCAN": [{"neighbours": "4 N at 1.95 Å", "Bader_charge_e": 1.61}]}], "structure_in_r²SCAN": {"shape": "One As lies on a 4-fold site of N, with 4 Ga at 2.25 to 2.27 Å. One O lies on a 4-fold site of N, with 4 Ga at 2.00 to 2.03 Å. Those two atoms are 3.24 Å apart.", "largest_force_eV_per_Å": 0.02, "triplet_above_the_closed_shell_at_this_structure_and_k_point_eV": 2.96, "nearest_and_most_shifted_atoms": {"columns": "atom, x, y and z (Å from the defect's middle), Bader charge (e), and initial-state shift (eV; As 3d, Ga 2p, N 1s and O 1s) from its own site in the perfect crystal, or for one of the defect's own atoms from its reference", "rows": ["As1 -0.809 -0.466 1.327 -0.94 -4.68", "O2 0.809 0.466 -1.327 -1.32 -0.05", "Ga3 0.779 0.451 -3.322 +1.65 +0.76", "Ga4 -0.906 -0.521 -0.920 +1.44 +0.93", "Ga5 0.768 2.346 -0.553 +1.65 +0.85", "Ga6 2.418 -0.511 -0.556 +1.65 +0.86", "Ga7 1.014 0.580 2.129 +1.42 +0.51", "Ga8 -2.667 0.571 2.105 +1.42 +0.41", "Ga9 -0.838 -2.595 2.103 +1.42 +0.41", "N10 2.360 -0.488 -3.819 -1.61 +0.45", "N11 0.760 2.290 -3.820 -1.61 +0.45", "N12 -0.838 -0.482 -3.797 -1.62 +0.56", "N13 2.354 3.184 -1.223 -1.61 +0.45", "N14 3.936 0.446 -1.227 -1.61 +0.46", "N15 -0.832 3.163 -1.216 -1.61 +0.52", "N16 2.322 -2.308 -1.216 -1.61 +0.51"]}, "references": {"As_Ga(+2)": "One As lies on a 4-fold site of Ga, with 4 N at 1.83 to 1.84 Å.", "O_N(+1)": "One O lies on a 4-fold site of N, with 4 Ga at 2.03 to 2.04 Å."}, "primitive_cell_Å": ["3.1839 0.0000 0.0000", "-1.5920 2.7574 0.0000", "0.0000 0.0000 5.1846"], "supercell_matrix": [[3, -1, 1], [-2, -3, 2], [1, -2, -2]], "nearest_image_Å": 12.6}, "run_times": ["r²SCAN relaxation in VASP, with core levels and a triplet's single point, 3 runs (156 atoms): 820 to 1,630 s each on 16 vCPUs (Intel Xeon).", "r²SCAN relaxation of the perfect cell in VASP, with core levels (156 atoms): 701 s on 16 vCPUs (AMD EPYC).", "r²SCAN single point in VASP, and its Bader charges in critic2, 4 runs (156 atoms): 398 to 937 s each on 16 vCPUs (AMD EPYC).", "r²SCAN single points without a core hole and with each, in VASP, from a semilocal warm-up, 5 runs (156 atoms): 970 to 1,749 s each on 16 vCPUs (AMD EPYC).", "HSE06 single point without a core hole, in VASP, from a semilocal warm-up, 4 runs (156 atoms): 2,065 to 3,370 s each on 16 vCPUs (AMD EPYC).", "HSE06 single point with a core hole, in VASP, from a semilocal warm-up, 7 runs (156 atoms): 1,604 to 3,737 s each on 16 vCPUs (AMD EPYC, Intel Xeon).", "PBEsol single points without a core hole and with each, in VASP, from a semilocal warm-up, 5 runs (156 atoms): 443 to 1,287 s each on 16 vCPUs (AMD EPYC).", "PBEsol single point without a core hole, in VASP, from a semilocal warm-up (156 atoms): 181 s on 16 vCPUs (Intel Xeon)."]}